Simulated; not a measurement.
{"formula": "CdAt", "space_group": "P-3m1", "property": "refractive index and optical absorption", "method": {"name": "r²SCAN with spin–orbit coupling, by independent particles, with the shift that would give HSE06's gap without the coupling, and without excitons, local fields or phonons", "program": "dft", "known_error": "In our tests it missed 15 measured gaps of compounds of Tl, Pb or Bi by 0.4 eV on average, mostly too low, and eight refractive indices were 4% too high."}, "notes": ["Each transition is smeared by 0.1 eV, which limits how well an onset is placed.", "Local fields would lower the index and the absorption most for light polarised perpendicular to its layers. In our tests on four layered semiconductors, that index less the one within the layers was 0.2 to 0.6 too high, so a large birefringence may be half the real one, and a small one many times too small or of the wrong sign.", "The remaining notes are on the crystal's structure and ground state.", "Nearly all the compounds of At from which the hull is built are copies of like elements' compounds, so a missing competing phase is likelier than usual.", "Spin–orbit coupling, left out unless a result names it, is strong in At. In our r²SCAN tests it raised four astatides' formation energies by 0.2 eV per At atom, lowered KAtF₄'s by as much, and narrowed the astatides' gaps by up to 0.9 eV.", "The ground state's two gaps alone don't show whether spin–orbit coupling has inverted the bands.", "The gap in r²SCAN+rVV10 is typically 20 to 30% too narrow, by our tests.", "With spin–orbit coupling a gap in r²SCAN+rVV10 is usually too narrow, unless the bands are inverted, so it needn't be nearer the real one than the gap without."], "caution": "Some of these results are doubtful; see the notes after them.", "values": {"refractive_index_at_long_wavelengths": 2.68, "electronic_permittivity": 7.18, "refractive_index_at_589_nm": 2.99, "refractive_index_at_589_nm_by_polarisation": {"across c": 2.89, "along c": 3.18}, "birefringence_at_long_wavelengths": 0.252, "birefringence_at_589_nm": 0.304, "abbe_number": null, "onset_of_direct_absorption_at_1_per_μm_eV": 1.21, "onset_above_band_gap_eV": 0.21, "onset_of_direct_absorption_at_10_per_μm_eV": 2.41, "direct_absorption_at_589_nm_per_μm": 5.2, "efficiency_of_an_ideal_solar_cell_0.5_μm_thick_by_direct_absorption_percent": 26.5}, "structure": {"cell": {"a": 4.373, "c": 9.568}, "sites": [["Cd", "2c", 0, 0, 0.139], ["At", "2d", "1/3", "2/3", 0.3176]], "relaxed_in": "r²SCAN+rVV10", "starting_structure": "a guess, made by putting other elements into another crystal's structure, with its cell estimated from like compounds, by learned potentials and a fit to DFT's volumes"}, "ground_state": {"method": "r²SCAN+rVV10", "program": "dft", "energy_above_hull_meV_per_atom": 56, "magnetic_order": "none"}, "notes_on_the_results": {"notes": ["Every transition is moved up by 0.23 eV, which without the coupling would make the least direct gap 1.49 eV, as in HSE06. The coupling narrows r²SCAN's least direct gap by 0.49 eV, to 0.77 eV, which the shift makes 1.00 eV. It narrows r²SCAN's band gap by 0.49 eV, and the same change turns the 1.49 eV in HSE06 into 1.00 eV.", "Some polarisation reaches 1 per μm at 1.00 eV, and at 1.32 eV all of them do, a spread of 0.32 eV. By axis, it is first reached at 1.31 eV across c and 1.00 eV along c. In between, the strongest absorption falls back to 0.59 per μm, at 1.12 eV.", "Up to 8 eV, the mean ε₂, smoothed by 0.1 eV, has peaks of 9.0 at 3.9 eV, 7.5 at 5.5 eV and 4.7 at 6.8 eV.", "Light of 589 nm lies above the direct gap, so the index there is the real part of a complex one, which we haven't tested and which can change fast with the wavelength. The mean index rises by 0.4661 from 656 to 486 nm, for an Abbe number of 4.3, which doesn't count, since the crystal absorbs at or near those wavelengths.", "Sunlight (AM1.5G) offers 48.4 mA/cm² above the band gap of 1.00 eV, of which a film 500 nm thick on a mirror, with no reflection at its front, absorbs 40.8. With only the radiative loss of a perfect absorber with that gap, a film's efficiency would be 26.5%.", "Without the coupling, by the same functional and shift, absorption would reach 1 per μm at 1.65 eV, which is 0.16 eV above its band gap of 1.49 eV; the spread between polarisations would be 0.77 eV; at 589 nm the absorption would be 2.3 per μm and the index 2.86; a film's efficiency would be 25.7%.", "The remaining notes are on the crystal's structure and ground state.", "The crystal's relaxation began in space group C2/m with 4 atoms in the primitive cell, and ended within 0.03 Å of the higher symmetry of space group P-3m1."]}, "run_times": {"this_property": ["r²SCAN single point, 2 runs (4 atoms): 6 s (72 k-points) and 12 s (243 k-points) on 4 vCPUs (Intel Xeon).", "r²SCAN single point with band energies, 2 runs (4 atoms, 72 k-points): 6 s (bands at 21 k-points) and 15 s (bands at 129 k-points) on 4 vCPUs (Intel Xeon).", "HSE06 single point with band energies (4 atoms, 108 k-points, bands at 1 k-point): 35 s on 16 vCPUs (Intel Xeon).", "r²SCAN+SOC single point with band energies (4 atoms, 72 k-points, with a search for the band edges over many further k-points): 50 s on 16 vCPUs (Intel Xeon).", "r²SCAN+SOC single point with independent-particle optics (4 atoms, 400 k-points, 3,200-point k-mesh for the optics, 56 empty bands): 39 min on 16 vCPUs (Intel Xeon).", "r²SCAN single point with independent-particle optics (4 atoms, 400 k-points, 3,200-point k-mesh for the optics, 28 empty bands): 91 s on 16 vCPUs (Intel Xeon).", "r²SCAN single point with independent-particle optics (4 atoms, 120 k-points, 28 empty bands, k·p interpolation between the k-points): 5.6 min on 4 vCPUs (Intel Xeon).", "Together these used 12 vCPU-hours."]}}